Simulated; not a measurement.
{"formula": "RbNaNpF6", "space_group": "P-31c", "property": "effective masses", "method": {"name": "r²SCAN without spin–orbit coupling or phonons, as the bare bands' conductivity masses, averaged over each edge's carriers at 300 K", "program": "The DFT code and BoltzTraP2 26.3.1"}, "notes": ["A carrier's mass is the harmonic mean over directions.", "The distance to the next band is the least at one k-point, among the states within 0.1 eV of the edge.", "The masses are averaged over magnetic domains.", "The moments are held in their order, which a real crystal may have lost at 300 K. Another order, even of nearly the same energy, can halve or double a heavy mass.", "Values are capped at 50 mₑ. A heavier mass is only rough, and the interpolation's noise can make it far too light.", "In reality an actinide's 5f bands are much changed by spin–orbit coupling and by correlation, which are left out, so the figures for any edge that is made of them are only a rough guide.", "The remaining notes are on the crystal's structure and ground state.", "A partly filled 5f shell has several states in r²SCAN, and a calculation can end in one that is up to 0.1 eV per atom above the lowest, with another gap and another ranking of the magnetic orders.", "The ground state's moments on neptunium are the spins alone, without the orbital moments that spin–orbit coupling brings. The real moments on neptunium, and their order, may be quite different, or they may vanish.", "r²SCAN puts the filled 5f levels of neptunium too high and the empty ones too low, so the real gap may be much wider than r²SCAN's, as it was by 1.5 to 2 eV in our tests of three dioxides.", "r²SCAN can choose the wrong magnetic order, or give one to a crystal that really has none."], "caution": "Some of these results are doubtful; see the notes after them.", "values": {"electron_mass_mₑ": "over 50", "electron_masses_by_direction_mₑ": {"in the ab plane": "over 50", "along c": "over 50"}, "electron_density_of_states_mass_mₑ": 35, "effective_density_of_conduction_states_at_300_K_per_cm3": 5.2e+21, "distance_to_the_next_conduction_band_of_its_spin_eV": 0.0, "hole_mass_mₑ": "over 50", "hole_masses_by_direction_mₑ": {"in the ab plane": "over 50", "along c": "over 50"}, "hole_density_of_states_mass_mₑ": 41, "effective_density_of_valence_states_at_300_K_per_cm3": 6.6e+21, "distance_to_the_next_valence_band_of_its_spin_eV": 0.0}, "structure": {"cell": {"a": 6.031, "c": 11.649}, "sites": [["Rb", "2b", 0, 0, 0], ["Na", "2c", "1/3", "2/3", 0.25], ["Np", "2d", "2/3", "1/3", 0.25], ["F", "12i", 0.0169, 0.3798, 0.6491]], "relaxed_in": "r²SCAN", "starting_structure": "a calculated one from the Alexandria database"}, "ground_state": {"method": "r²SCAN", "program": "dft", "energy_above_hull_meV_per_atom": 56, "magnetic_order": "antiferromagnetic"}, "notes_on_the_results": {"notes": ["Electrons: 31000 mₑ in the ab plane and 14000 along c, with a harmonic mean of 22000. Their density-of-states mass, with all bands and valleys, is 34.8 mₑ. Two bands of one spin meet at the edge, to within 5 meV.", "Holes: 3700 mₑ in the ab plane and 53000 along c, with a harmonic mean of 5400. Their density-of-states mass, with all bands and valleys, is 41.0 mₑ. Two bands of one spin meet at the edge, to within 5 meV.", "The gap of these bands, 2.05 eV, is well under HSE06's, 4.22, so their edges may be other states than the real ones, or have other shapes.", "The magnetic cell is twice as large as the crystal's primitive cell. That folds the bands, so the next band can be the same one, brought from another wavevector."], "on_the_method": {"known_error": "We have no test on magnets or on bands as narrow as its electrons' and holes', whose masses depend strongly on the functional, and whose real carriers often hop as small polarons."}}, "run_times": {"this_property": ["r²SCAN single point with band energies, 5 runs (36 atoms, 48 k-points, spin-polarised): from 2.8 min (bands at 42 k-points) to 12 min (bands at 320 k-points) on 16 vCPUs, summing to 34 min.", "BoltzTraP2, band interpolation and Boltzmann transport (36 atoms, 32 bands, 42 irreducible k-points): 8 s on 4 vCPUs (AMD EPYC).", "Together these used 9.0 vCPU-hours."]}}